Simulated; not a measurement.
{"formula": "Ba3MnSb2O9", "space_group": "P-3m1", "property": "phonon spectrum", "method": {"name": "harmonic phonons by finite displacements in r²SCAN+U", "program": "The DFT code for the forces and phonopy 4.13 for the interpolation, with our own scripts for the force constants and sums", "known_error": "In our tests on crystals that r²SCAN makes magnetic metals, the highest optical frequency at Γ, without any longitudinal shift, was typically 4% from the measured one and at worst 19% (12 crystals), but it gave a stable ferromagnet (hcp Co) a large imaginary mode in two programs."}, "notes": ["The force constants are from frozen waves at 6 distinct wavevectors, on a superlattice that is at least 11 Å across.", "Its magnetic state has less symmetry than its space group, as has any distortion that comes with it, which can split modes, and where it makes two kinds of one named point, the softer is listed.", "The electrons are smeared by 0.15 eV, which weakens any anomaly that comes from the Fermi surface.", "The sums over the modes are given whether or not the crystal survives to each temperature, and leave out anharmonicity, thermal expansion, the electrons' part and the spins' part.", "The k-points can move a metal's low modes far: in our tests a denser mesh raised one by half in one metal, and made a large imaginary one real in another.", "An instability that the Fermi surface causes between the calculated wavevectors could be missed, as could a weak one to a uniform strain.", "The Debye temperature is that of a Debye spectrum with the same mean frequency, and can lie far from the usual one, which rests on the sound waves.", "The dispersion's lines are in the reciprocal axes of the conventional cell, and run from Γ up to the wave that doubles the primitive cell. A point with * is interpolated, which is least sure for the lowest branches, and can make a real mode imaginary. The moments make some equivalent directions unlike. Each line is only one of those, and its indices don't say which.", "The values leave out spin–orbit coupling.", "The remaining notes are on the crystal's structure and ground state.", "A non-collinear magnetic order, of which none was calculated, may be lower.", "In our tests on oxides of divalent Mn or Ni, the gap in r²SCAN with a U was mostly too narrow, by up to 1.8 eV.", "r²SCAN+U can choose the wrong magnetic order, or give one to a crystal that really has none."], "caution": "Some of these results are doubtful; see the notes after them.", "values": {"has_imaginary_modes": false, "highest_frequency_cm-1": 697, "optical_frequencies_at_gamma_cm-1": [102, 103, 103, 105, 106, 108, 129, 134, 134, 135, 141, 141, 159, 159, 168, 211, 213, 214, 225, 226, 237, 255, 264, 264, 281, 282, 300, 345, 345, 354, 354, 368, 405, 471, 472, 580, 580, 588, 615, 616, 686, 687], "frequencies_at_zone_boundary_cm-1": {"A": [63, 63, 73, 73, 95, 95, 102, 104, 116, 116, 118, 118, 147, 148, 149, 160, 160, 170, 192, 214, 216, 219, 222, 250, 266, 276, 276, 286, 286, 329, 329, 347, 360, 360, 401, 425, 464, 465, 589, 590, 609, 610, 655, 685, 688], "M": [85, 85, 86, 92, 96, 102, 102, 109, 116, 128, 143, 160, 161, 162, 180, 181, 187, 191, 200, 211, 217, 240, 241, 242, 253, 277, 291, 295, 320, 325, 332, 340, 352, 404, 411, 413, 469, 532, 551, 591, 611, 624, 674, 681, 693], "L": [88, 91, 94, 98, 100, 100, 108, 109, 127, 133, 139, 146, 160, 166, 171, 182, 199, 200, 201, 203, 226, 230, 237, 244, 249, 281, 289, 304, 311, 318, 329, 332, 338, 403, 410, 427, 475, 534, 565, 582, 616, 627, 657, 679, 681]}, "dispersion_cm-1": {"(ζ, 0, 0)": {"ζ = 0": [0, 0, 0, 102, 103, 103, 105, 106, 108, 129, 134, 134, 135, 141, 141, 159, 159, 168, 211, 213, 214, 225, 226, 237, 255, 264, 264, 281, 282, 300, 345, 345, 354, 354, 368, 405, 471, 472, 580, 581, 588, 615, 616, 686, 687], "ζ = 1/4*": [54, 56, 90, 94, 101, 102, 104, 105, 112, 128, 139, 141, 150, 159, 163, 166, 177, 193, 200, 210, 212, 230, 240, 247, 252, 266, 270, 296, 310, 325, 333, 339, 353, 358, 394, 413, 471, 493, 576, 585, 598, 614, 643, 685, 693], "ζ = 1/2": [85, 85, 86, 92, 96, 102, 102, 109, 116, 128, 143, 160, 161, 162, 180, 181, 187, 191, 200, 211, 217, 240, 241, 242, 253, 277, 291, 295, 320, 325, 332, 340, 352, 404, 411, 413, 469, 532, 551, 591, 611, 624, 674, 681, 693]}, "(ζ, ζ, 0)": {"ζ = 0": [0, 0, 0, 102, 103, 103, 105, 106, 108, 129, 134, 134, 135, 141, 141, 159, 159, 168, 211, 213, 214, 225, 226, 237, 255, 264, 264, 281, 282, 300, 345, 345, 354, 354, 368, 405, 471, 472, 580, 581, 588, 615, 616, 686, 687], "ζ = 1/3*": [87, 88, 91, 91, 94, 94, 112, 112, 116, 148, 149, 151, 161, 163, 169, 190, 193, 195, 206, 209, 213, 243, 247, 249, 258, 290, 291, 306, 312, 317, 332, 340, 341, 411, 411, 418, 478, 532, 535, 610, 612, 624, 675, 677, 692], "ζ = 1/2": [85, 85, 86, 92, 96, 102, 102, 109, 116, 128, 143, 160, 161, 162, 180, 181, 187, 191, 200, 211, 217, 240, 241, 242, 253, 277, 291, 295, 320, 325, 332, 340, 352, 404, 411, 413, 469, 532, 551, 591, 611, 624, 674, 681, 693]}, "(0, 0, ζ)": {"ζ = 0": [0, 0, 0, 102, 103, 103, 105, 106, 108, 129, 134, 134, 135, 141, 141, 159, 159, 168, 211, 213, 214, 225, 226, 237, 255, 264, 264, 281, 282, 300, 345, 345, 354, 354, 368, 405, 471, 472, 580, 581, 588, 615, 616, 686, 687], "ζ = 1/4*": [37, 37, 70, 90, 90, 106, 110, 111, 113, 114, 117, 117, 142, 143, 143, 162, 162, 182, 198, 212, 215, 223, 224, 253, 256, 266, 266, 287, 287, 335, 336, 336, 358, 358, 364, 423, 467, 468, 584, 585, 613, 613, 616, 685, 693], "ζ = 1/2": [63, 63, 73, 73, 95, 95, 102, 104, 116, 116, 118, 118, 147, 148, 149, 160, 160, 170, 192, 214, 216, 219, 222, 250, 266, 276, 276, 286, 286, 329, 329, 347, 360, 360, 401, 425, 464, 465, 589, 590, 609, 610, 655, 685, 688]}}, "density_of_states": {"bin_width_cm-1": 40, "percent_of_modes": [0, 2, 18, 10, 10, 10, 8, 8, 8, 2, 4, 2, 1, 1, 4, 5, 3, 3]}, "mean_frequency_cm-1": 290, "mean_frequency_by_element_cm-1": {"Ba": 110, "Mn": 200, "Sb": 234, "O": 372}, "debye_temperature_of_the_mean_frequency_K": 555, "widest_gap_cm-1": 32, "branch_groups": [{"branches": 36, "range_cm-1": [0, 432], "kinetic_energy_percent": {"O": 51, "Ba": 25, "Sb": 15}}, {"branches": 9, "range_cm-1": [464, 697], "kinetic_energy_percent": {"O": 95}}], "zero_point_energy_meV_per_atom": 53.8, "vibrational_free_energy_meV_per_atom": {"50 K": 54, "100 K": 51, "200 K": 39, "298 K": 19, "600 K": -83, "1000 K": -276}, "vibrational_entropy_J_per_K_mol_atoms": {"50 K": 1.7, "100 K": 6.7, "200 K": 16.4, "298 K": 24.1, "600 K": 39.7, "1000 K": 52.0}, "isochoric_heat_capacity_J_per_K_mol_atoms": {"50 K": 4.2, "100 K": 10.5, "200 K": 17.5, "298 K": 20.6, "600 K": 23.7, "1000 K": 24.5}, "isochoric_specific_heat_at_298_K_J_per_g_K": 0.362, "mean_on_site_force_constant_N_per_m": {"Ba": 110, "Mn": 140, "Sb": 522, "O": 159}, "rms_displacement_along_one_axis_at_298_K_Å": {"Ba": 0.075, "Mn": 0.069, "Sb": 0.052, "O": 0.09}, "rms_displacement_along_one_axis_at_0_K_Å": {"Ba": 0.035, "Mn": 0.041, "Sb": 0.028, "O": 0.061}, "rms_displacement_by_axis_at_298_K_Å": {"Ba": {"c": 0.076, "perpendicular to c": 0.075}, "Mn": {"c": 0.07, "perpendicular to c": 0.069}, "Sb": {"c": 0.052, "perpendicular to c": 0.052}, "O": {"c": 0.091, "perpendicular to c": 0.09}}}, "structure": {"cell": {"a": 5.817, "c": 7.161}, "sites": [["Ba", "1a", 0, 0, 0], ["Ba", "2d", "1/3", "2/3", 0.3432], ["Mn", "1b", 0, 0, 0.5], ["Sb", "2d", "1/3", "2/3", 0.8299], ["O", "3e", 0.5, 0, 0], ["O", "6i", 0.172, 0.828, 0.6796]], "relaxed_in": "r²SCAN+U (U = 1.7 eV on Mn)", "starting_structure": "a calculated one from the Alexandria database"}, "ground_state": {"method": "r²SCAN+U", "program": "dft", "energy_above_hull_meV_per_atom": 0, "magnetic_order": "antiferromagnetic"}, "notes_on_the_results": {"notes": ["The zone's boundary is listed only where a wave doubles the cell. The softest mode there has 53% of its kinetic energy on Ba, 31% on Sb and 16% on O, and moves the atoms mostly perpendicular to c. Ba moves furthest.", "It's calculated as a metal, without LO–TO splitting, so if the real crystal has a gap, the top of each band of modes may be too low.", "The forces are those of its calculated antiferromagnetic order at 0 K."]}, "run_times": {"this_property": ["r²SCAN+U single point, 131 runs (spin-polarised): from 29 s (30 atoms, 128 k-points) to 5.3 min (60 atoms, 64 k-points) on 16 vCPUs, summing to 4.6 h.", "phonopy, phonon spectrum and thermal properties from given force constants (15 atoms): 3 s on 4 vCPUs (AMD EPYC).", "phonopy, phonon density of states from given force constants (15 atoms): 2 s on 4 vCPUs (AMD EPYC).", "phonopy, phonon dispersion from given force constants (15 atoms): 2 s on 4 vCPUs (AMD EPYC).", "Together these used 74 vCPU-hours."]}}